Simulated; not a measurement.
{"formula": "Zr6SiAs2", "space_group": "P-62m", "property": "optical response and colour of a metal", "method": {"name": "r²SCAN", "program": "dft", "known_error": "In our tests on 21 metals, its reflectance near 633 nm missed the measured one by 4 percentage points in the median, but by 19 to 28 in copper, TiN and AuAl₂, and in an earlier test by 38 in VN."}, "notes": ["The spectrum is that of independent particles, without local fields or spin–orbit coupling. The free electrons' damping isn't calculated, but taken as 0.1 eV. The transitions between bands are smeared by 0.1 eV, and their lifetimes, which would smooth peaks and dips, are left out.", "A reflectance is a flat surface's at normal incidence, and the colour is that of its mirror reflection in daylight. They and ε are means over polarisations. The film is free-standing and has that mean ε, and the sunlight is AM1.5G. The sphere is far smaller than the wavelength, and a value for a range is a mean over photon energy. The dip is the lowest clear local minimum from 390 to 750 nm, and its place is only rough.", "The lowest plasmon is taken as the first energy at which ε₁ rises through zero with an ε₂ under 2, or under 5 if that zero is sharp. The strongest peak of energy loss can lie far higher. Over 8 eV ε₁ often grazes zero, so the plasmon can be many eV wide, and another zero could have counted. Its energy hasn't been tested against measurement."], "structure": {"cell": {"a": 7.3, "c": 3.871}, "sites": [["Zr", "3f", 0.406, 0, 0], ["Zr", "3g", 0.7494, 0, 0.5], ["Si", "1a", 0, 0, 0], ["As", "2d", "1/3", "2/3", 0.5]], "relaxed_in": "r²SCAN", "starting_structure": "a guess, made by putting other elements into another crystal's structure, and relaxing or resizing it with learned potentials"}, "values": {"unscreened_plasma_energy_of_free_electrons_eV": 1.93, "polarisation_of_plasmon_and_onset": "none, as they are those of the mean ε", "lowest_plasmon_eV": 17.92, "interband_onset_eV": null, "reflectance_percent": {"450 nm": 38, "550 nm": 62, "633 nm": 64, "650 nm": 63}, "permittivity_at_633_nm": {"ε1": -6.4, "ε2": 31}, "dip_in_reflectance": {"wavelength_nm": 420, "reflectance_percent": 33}, "interband_ε2": {"0.5 eV": 32, "0.75 eV": 33, "1 eV": 35, "1.25 eV": 35, "1.5 eV": 38, "2 eV": 29, "3 eV": 8.8, "5 eV": 8.7}, "plasmonic_quality_−ε1/ε2_at_633_nm": 0.21, "colour_CIELAB": {"L*": 82, "a*": -3, "b*": 23, "C*": 24}, "sunlight_absorbed_by_an_opaque_piece_percent": 43, "daylight_through_a_10_nm_film_percent": 25, "width_of_hyperbolic_range_eV": 0.0, "absorption_of_a_small_sphere_in_water_um2_per_um3": {"400 to 700 nm": 17, "700 to 1350 nm": 3.1}, "mean_interband_ε2_from_800_to_2500_nm": 34}, "ground_state": {"method": "r²SCAN", "program": "dft", "energy_above_hull_meV_per_atom": 0, "magnetic_order": "none"}, "notes_on_the_results": {"notes": ["The free electrons' plasma energy is 1.93 eV (1.9 across c and 2.0 along c). The mean ε₁ first rises through zero at 0.20 eV, but with an ε₂ of 84 that is too damped to count as a plasmon. The lowest zero that is sharp, or has little loss, is the plasmon at 17.92 eV.", "Up to 8 eV, the mean ε₂ of the transitions between bands has local peaks of 42 at 1.6 eV and 16 at 3.5 eV. It is already over 1 at 0.3 eV, the lowest energy that is looked at, so no onset is given. A clear window, in which it stays under 1 just above the plasmon, is looked for only where the plasmon lies under 5 eV.", "At 633 nm, depending on the polarisation, it reflects 66% across c and 62% along c, a contrast of 4 points.", "Between 0.5 and 5 eV, a small sphere of it in water absorbs with its most prominent peak at 2.56 eV, where its cross-section for each volume is 28 μm² per μm³ and ε is −1.8 + 9.3i for the polarisation that absorbs most. By 5 eV that cross-section has risen further, to 57. The sphere's plasmon needs ε₁ near −3.5 and a small ε₂.", "From 4.24 eV to 4.65 eV, ε₁ is negative for one polarisation and positive for another, and that is the widest of several such stretches. But to count as hyperbolic it has to be larger in size than ε₂ in both, and no such range is 0.05 eV wide. Within that stretch it comes nearest at 4.52 eV, where ε is −3.0 + 10i across c and 1.4 + 12i along c."]}, "run_times": {"this_property": ["r²SCAN single point with independent-particle optics (9 atoms, 396 k-points, 136 bands, k·p interpolation between the k-points): 80 s on 4 vCPUs (AMD EPYC)."]}}